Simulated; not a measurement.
{"formula": "Cr2V4S9", "space_group": "C2/c", "property": "plasma frequency and Fermi velocity", "method": {"name": "r²SCAN", "program": "The DFT code and BoltzTraP2 26.3.1", "known_error": "In our tests on 28 metals, its plasma frequencies missed the measured ones by 13% in the median and were mostly too high, most of all in the magnets Fe and FeSn, at 1.7 and 2.6 times the measured."}, "notes": ["BoltzTraP2 interpolated the bands from 814 irreducible k-points. The sums over the Fermi surface are at 300 K, without spin–orbit coupling. The plasma frequency is Drude's, unscreened. All electrons are taken to have one mean free path λ, which isn't calculated. Correlations that make electrons heavier are left out.", "These are the figures of the magnetic order that is given, and can change much with that order.", "The remaining notes are on the crystal's structure and ground state.", "Without a U, r²SCAN can turn an insulating sulfide or selenide with moments into a metal, as r²SCAN did GaV₄S₈ in our tests, though most such metals had no gap in HSE06 either.", "r²SCAN can give a metal moments that are too large, or that the real one lacks, and can choose the wrong order."], "values": {"plasma_frequency_eV": 0.6, "rms_fermi_velocity_1e5_m_per_s": 0.78, "resistivity_times_mean_free_path_1e-16_ohm_m2": 115, "lowest_plasma_frequency_eV": 0.52, "highest_plasma_frequency_eV": 0.65, "resistivity_times_mean_free_path_along_best_axis_1e-16_ohm_m2": 97.9, "resistivity_times_mean_free_path_along_worst_axis_1e-16_ohm_m2": 150, "spin_polarisation_of_current_percent": 100}, "structure": {"cell": {"a": 10.576, "b": 5.986, "c": 16.33, "beta": 90.5}, "sites": [["Cr", "8f", 0.0018, 0.0043, 0.1558], ["V", "8f", 0.164, 0.5005, 0.1749], ["V", "8f", 0.1722, 0.4848, 0.9936], ["S", "4e", 0, 0.6876, 0.25], ["S", "8f", 0.0068, 0.3433, 0.0805], ["S", "8f", 0.1554, 0.1607, 0.2527], ["S", "8f", 0.1673, 0.1807, 0.5835], ["S", "8f", 0.1749, 0.1615, 0.9111]], "relaxed_in": "r²SCAN", "starting_structure": "a calculated one from the Alexandria database"}, "ground_state": {"method": "r²SCAN", "program": "dft", "energy_above_hull_meV_per_atom": 37, "magnetic_order": "ferromagnetic"}, "notes_on_the_results": {"notes": ["The plasma frequency is 0.65 eV at 19° from the normal to the ab plane, 0.62 at 19° from a and 0.52 along b, with a root mean square of 0.60.", "The resistivity times λ is 97.9 × 10⁻¹⁶ Ω m² at 6° from the normal to the ab plane, 110 at 6° from a and 150 along b, with a harmonic mean of 115.", "The mean plasma frequency is 0.60 eV for the majority spin and 0.00 eV for the minority spin, which add in squares. In these sums the two spins have 0.39 and 0.00 states per eV and atom. With one relaxation time, the current's spin polarisation is 100%, in favour of the majority spin."]}, "run_times": {"this_property": ["r²SCAN single point with band energies, 14 runs (30 atoms, 192 k-points, spin-polarised): from 82 s (bands at 57 k-points) to 3.3 min (bands at 160 k-points) on 16 vCPUs (AMD EPYC), summing to 32 min.", "BoltzTraP2, band interpolation and Boltzmann transport, 4 runs (30 atoms): from 4 s (15 bands, 112 irreducible k-points) to 6 s (16 bands, 814 irreducible k-points) on 4 vCPUs (AMD EPYC), summing to 21 s.", "Together these used 8.6 vCPU-hours."]}}